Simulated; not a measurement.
{"formula": "La2RhAuGa", "space_group": "P2_1/m", "property": "Bader charges", "method": {"name": "r²SCAN, with Bader's analysis of the density", "program": "our DFT code", "known_error": "In our tests on over 100 crystals, our DFT code's and VASP's mean charges of an element differed by 0.01 e in the median, and by about 0.3 e at most, in perchlorates, where our DFT code's match a calculation with all the electrons."}, "notes": ["A Bader charge is not an oxidation state: in a salt it's usually smaller, and in an alloy it also counts how the atoms share the space.", "Our own script averages the atoms' charges, and gives any maximum of the density on a bond between two like atoms of a non-metal or metalloid to those atoms.", "Electrons between the atoms, as in an electride, count as an atom's unless the density has a maximum there.", "The values leave out spin–orbit coupling."], "structure": {"cell": {"a": 7.542, "b": 4.351, "c": 7.764, "beta": 109.08}, "sites": [["La", "2e", 0.1336, 0.25, 0.3595], ["La", "2e", 0.2805, 0.25, 0.9517], ["Rh", "2e", 0.8725, 0.25, 0.8958], ["Au", "2e", 0.6697, 0.25, 0.338], ["Ga", "2e", 0.5483, 0.25, 0.669]], "relaxed_in": "r²SCAN", "starting_structure": "a calculated one from the Alexandria database"}, "values": {"mean_charges_e": {"La": 1.4, "Rh": -1.3, "Au": -1.48, "Ga": -0.02}, "mean_basin_volumes_Å3": {"La": 23.2, "Rh": 24.1, "Au": 31.3, "Ga": 18.6}}, "ground_state": {"method": "r²SCAN", "program": "our DFT code", "energy_above_hull_meV_per_atom": 80, "magnetic_order": "none"}, "run_times": {"this_property": ["Our DFT code, r²SCAN single point with Bader charges (10 atoms, 384 k-points): 14 s on 16 vCPUs (AMD EPYC)."]}}